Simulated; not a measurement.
{"formula": "AgNiRhF6", "space_group": "P4_2nm", "property": "band gap", "method": {"name": "HSE06, without phonons or spin–orbit coupling", "program": "dft", "known_error": "In our tests on 44 magnetic insulators of 3d metals, HSE06 missed the measured gap, mostly an edge of absorption, by 0.7 eV on average, and was usually too wide."}, "notes": ["Whether the gap is direct is judged in the zone of the magnetic cell, which is twice as large as the crystal's primitive cell and folds its bands.", "Excitations within a partly filled d shell can absorb light far below this gap.", "The remaining notes are on the crystal's structure and ground state.", "r²SCAN+U can choose the wrong magnetic order, or give one to a crystal that really has none."], "values": {"band_gap_eV": 2.92, "gap_type": "indirect, but nearly direct", "least_direct_gap_eV": 2.94, "sizes_of_the_largest_moments_within_atomic_spheres_μB": {"Ni": 1.77}}, "structure": {"cell": {"a": 4.942, "c": 9.668}, "sites": [["Ag", "2a", 0, 0, 0], ["Ni", "2a", 0, 0, 0.3302], ["Rh", "2a", 0, 0, 0.6682], ["F", "4c", 0.1732, 0.1732, 0.504], ["F", "4c", 0.2117, 0.2117, 0.8113], ["F", "4c", 0.2143, 0.2143, 0.1843]], "relaxed_in": "r²SCAN+U (U = 2.4 eV on Ni)", "starting_structure": "a calculated one from the Alexandria database"}, "ground_state": {"method": "r²SCAN+U", "program": "dft", "energy_above_hull_meV_per_atom": 82, "band_gap_eV": 1.49, "magnetic_order": "antiferromagnetic"}, "run_times": {"this_property": ["HSE06 single point with band energies (36 atoms, 45 k-points, bands at 12 k-points, spin-polarised): 4.2 min on 32 vCPUs (AMD EPYC)."]}}